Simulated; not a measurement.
{"step": "RhCp(CO)2* → Rh(CO)2* + (Cp)*", "abbreviations": {"Cp": "cyclopentadienyl, C5H5"}, "face": "Rh(100)", "about": "Part of a network of reactions for the thermal atomic layer deposition of Rh on itself. The slab was cut from the crystal at rev-vdW-DF2's lattice (a = 3.811 Å), and is 7.6 Å thick, with its lowest 60% of atoms held. In rev-vdW-DF2 its surface energy is 14% above that of the lowest face that was tried, (111). In rev-vdW-DF2's tests of this slab with Cl, CO and an adatom, a finer k-mesh than the energies' moved an energy of adsorption by up to 0.01 eV (0.6%), a wider cell (where the site was the same) by 0.007 eV (0.4%), and more held layers by 0.02 eV (1.1%), where the percentages are of those energies' mean size.", "method": "Plane-wave PAW DFT in our DFT code. rev-vdW-DF2 made the structures and vibrations, from starts that learned potentials proposed, and r²SCAN+rVV10, optB88-vdW and RPBE are single points on those structures. optB88-vdW is close kin to rev-vdW-DF2, so their agreement shows little, and RPBE has no dispersion, so it binds large fragments too weakly. A star marks what is adsorbed. Each fragment is alone in its cell on a clean face, where a film that grows is crowded and rough. Energies are electronic, with no zero-point energy unless they say so. The slab is Rh125, with its lowest 75 atoms held, in a cell of 1.82 nm² by 25 Å, with a dipole correction. Its k-mesh is 2×2 shifted for structures and 3×3 shifted for energies, which are extrapolated from a Gaussian smearing of 0.2 eV. Each energy had a search for lower electronic states. rev-vdW-DF2's also tested for a magnet, and the other methods have spin only where it found one. Wavenumbers are with the slab held still, so by the reduced mass the stretch of a bond to one of its atoms is too low, by up to about half where that atom is much the lighter. Reactants and products are each at their lowest found, and apart, from runs that aren't among those timed here. For a metal complex that any cycle doses, a whole silane, H2, O2, O3 and N2O, that is only among the forms in which it lands from the gas. Free molecules and solids were relaxed in rev-vdW-DF2 too, in cells and meshes of their own, and each method has one cutoff for them and the slab. Atoms count as bonded within 1.22 times the sum of their covalent radii plus 0.1 Å, and hollows of different stacking aren't told apart.", "search": "The learned potential PET-MAD began 32 scans, and refined the lowest, which it also tried at 24 other places. Another learned potential climbed from 32 copies of the lowest tops. DFT tried 3 of the lowest paths, and a lower one may exist. Moves between sites and conformers are taken to be faster than the step. One calculator jumped between all these structures, which is the likely cause of any warning on its trajectory's energy.", "known_errors": ["Against 15 barriers of small molecules on Ru, Rh, Ir and NiAl, derived from measurements (three are those of functionals that match molecular beams, one of them RPBE), the mean absolute error was 0.41 eV (46% of the mean size) in rev-vdW-DF2, 0.50 (55%) in r²SCAN+rVV10, 0.35 (39%) in optB88-vdW and 0.16 (18%) in RPBE. On average rev-vdW-DF2 put the 7 from the gas 0.56 eV (77%) too low, the 5 splittings on the surface 0.29 eV (31%) too low and the 3 recombinations 0.28 eV (22%) too high. In rev-vdW-DF2, 29 differences between them of over 0.2 eV (0.87 on average) were 58% off, and 86% had the right sign. So rev-vdW-DF2 missed our pass mark (0.2 eV and 25%, with differences under 50% off and 85% right in sign). RPBE met it. Trends between faces are barely tested. No measured case had a halogen, a precursor or a large ligand, or was on Mo or a silicide.", "In all 26 whole reactions that were checked against tabulated enthalpies (of metal halides, carbonyls and RuO₄), all four methods put the way from the gaseous precursor to the film too far uphill, by a mean 1.6 to 1.9 eV a molecule (47% to 57% of the mean size). Their spread doesn't show this error, and how it's shared among the steps is unknown.", "A random 162 steps were searched again on PET-MAD alone, about three times as hard and from another seed. In rev-vdW-DF2 its top was over 0.1 eV lower (about 14% of a typical barrier) in 24, and that much higher in 11. Only 10 of the lower ones were converged saddles that lead to the products, and those were at most 0.5 eV lower.", "As a test of the program alone, VASP made r²SCAN+rVV10 single points on the same structures for 1099 steps of smaller fragments without spin. Its barriers differed from our DFT code's by a mean 0.004 eV (0.6% of their mean size), and by at most 0.03."], "outcome": "The top is a saddle that was converged on DFT's forces, with a negative curvature along its mode. DFT relaxations from its two sides gave the structures before and after it. Those could stop at 0.05 eV/Å, so either may be a shelf and no true minimum.", "top_above_the_reactants_eV": {"r²SCAN+rVV10": 0.31, "optB88-vdW": 0.16, "RPBE": 0.03}, "top_above_the_free_molecule_eV": {"r²SCAN+rVV10": -4.44, "optB88-vdW": -3.8, "RPBE": -1.63, "signs": "agree"}, "reaction_energy_eV": {"rev-vdW-DF2": -0.82, "r²SCAN+rVV10": -0.84, "optB88-vdW": -0.89, "RPBE": -1.09, "range": "0.27 eV, 30% of their mean size (0.07 eV without RPBE)", "signs": "agree"}, "rates": {"about": "By transition-state theory, at kT/h over the highest in free energy of the top and the two sides, with no tunnelling, diffusion or count of equivalent paths. Where two fragments meet, a constant is per site, and is to be multiplied by both coverages. The adsorbate's atoms vibrate harmonically on a rigid slab, with imaginary modes and those under 50 cm⁻¹ raised to that, which understates the entropy of what is loosely bound.", "°C": [200, 300, 400], "forward": {"rev-vdW-DF2_zero_point_change_to_the_top_eV": 0.01, "rev-vdW-DF2_prefactor_over_the_top_at_300_°C_per_s": "1.3e+13", "log10_rate_constant_per_s": {"rev-vdW-DF2": [10.1, 10.6, 11.0], "r²SCAN+rVV10": [9.7, 10.3, 10.8], "optB88-vdW": [11.3, 11.6, 11.9], "RPBE": [12.6, 12.7, 12.8], "range": [2.9, 2.4, 2.0], "range_without_RPBE": [1.6, 1.3, 1.1]}}, "backward": {"rev-vdW-DF2_zero_point_change_to_the_top_eV": -0.03, "rev-vdW-DF2_prefactor_over_the_top_at_300_°C_per_s": "2.2e+12", "log10_rate_constant_per_s": {"rev-vdW-DF2": [1.1, 3.1, 4.5], "r²SCAN+rVV10": [0.5, 2.6, 4.0], "optB88-vdW": [1.5, 3.4, 4.8], "RPBE": [0.7, 2.8, 4.2], "range": [1.0, 0.8, 0.8], "range_without_RPBE": [1.0, 0.8, 0.8]}}, "from_the_gas": {"about": "Of an ideal gas that is trapped at every collision, and then either leaves or takes this step, on 15 sites a nm².", "collisions_per_site_and_s_at_10_Pa": [5400.0, 4900.0, 4500.0], "log10_chance_per_collision": {"rev-vdW-DF2": [0.0, 0.0, 0.0], "r²SCAN+rVV10": [0.0, 0.0, 0.0], "optB88-vdW": [0.0, 0.0, 0.0], "RPBE": [0.0, 0.0, 0.0], "range": [0.0, 0.0, 0.0], "range_without_RPBE": [0.0, 0.0, 0.0]}}}, "in_rev-vdW-DF2": {"apart": {"RhCp(CO)2*": "Rh to 4 Rh; C to 1 Rh (×5); C to 2 Rh", "Rh(CO)2*": "Rh to 4 Rh; C to 1 Rh (×2)", "(Cp)*": "C to 1 Rh (×5)"}, "along_the_path": {"before": {"eV_against_the_top_on_the_structures_mesh": -0.02, "parting_Rh1–C8_Å": 2.3, "bonded": "Rh to 4 Rh; C to 1 Rh (×5)"}, "top": {"eV_against_the_top_on_the_structures_mesh": 0.0, "parting_Rh1–C8_Å": 2.49, "bonded": "Rh to 4 Rh; C to 1 Rh (×5)"}, "after": {"eV_against_the_top_on_the_structures_mesh": -1.0, "parting_Rh1–C8_Å": 3.0, "bonded": "Rh to 4 Rh; C to 1 Rh (×7)"}}, "at_the_top": {"bonds_to_the_slab_Å": {"Rh1–Rh(s)": [2.46, 2.69, 2.69, 2.88], "C2–Rh(s)": [2.18], "C4–Rh(s)": [2.15], "C6–Rh(s)": [2.18], "C12–Rh(s)": [1.96], "C14–Rh(s)": [1.96]}, "own_bonds_Å": {"C2–C4": 1.49, "C4–C6": 1.49, "Rh1–C8": 2.49, "C6–C8": 1.48, "Rh1–C10": 2.5, "C2–C10": 1.48, "C8–C10": 1.41, "Rh1–C12": 2.04, "C12–O13": 1.18, "Rh1–C14": 2.04, "C14–O15": 1.18}, "bader_charge_e": -0.5, "bader_charges_e": {"Rh1": 0.24, "C2": -0.1, "C4": -0.11, "C6": -0.1, "C8": -0.08, "C10": -0.08, "C12": 0.8, "O13": -1.09, "C14": 0.8, "O15": -1.09}, "work_function_eV": {"clean": 5.37, "with_it": 5.15}, "d_band_centre_of_the_bonded_atoms_when_clean_eV": -1.69, "largest_move_of_a_slab_atom_Å": 0.18, "wavenumbers_cm-1": "49i 45 47 92 93 100 112 157 205 208 245 282 345 352 375 379 382 395 452 523 560 708 733 745 749 758 835 874 918 920 981 1006 1048 1186 1218 1251 1301 1381 1793 1807 2917 3004 3005 3092 3107", "structure_Å": "Rh1 0.00 0.00 1.83; C2 1.58 -3.27 2.15; H3 1.25 -4.23 2.56; C4 3.03 -3.03 1.96; H5 3.74 -3.73 2.44; C6 3.26 -1.58 2.15; H7 4.22 -1.24 2.56; C8 2.04 -1.05 2.80; H9 2.07 -0.19 3.46; C10 1.05 -2.05 2.80; H11 0.18 -2.08 3.46; C12 -1.85 -0.83 2.05; O13 -2.51 -0.94 3.02; C14 0.83 1.85 2.05; O15 0.95 2.51 3.02; Rh(s) -1.73 -1.14 0.12; Rh(s) -1.60 1.60 0.06; Rh(s) 1.09 -1.09 -0.08; Rh(s) 1.14 1.73 0.12; Rh(s) 1.06 -3.72 0.09; Rh(s) 3.73 -3.73 0.04; Rh(s) 3.72 -1.06 0.09"}}, "notes": ["Whatever has over nine atoms other than H is in a wider cell than the rest. Each energy is taken against its own cell's clean slab."], "doubts": ["Some of these results are doubtful; see the notes after them."], "notes_on_the_results": {"doubts": ["RhCp(CO)2* has a ring that lies on the slab, and holds its Rh by only one carbon, so it's well on the way to splitting."]}, "run_times": ["a search for a fragment's poses with the learned potential PET-MAD (140 atoms): 3,087 s on 16 vCPUs (Intel Xeon).", "a search for a step's saddles with the learned potential PET-MAD (140 atoms): 4,037 s on 16 vCPUs (Intel Xeon).", "rev-vdW-DF2 search for a saddle and its ends in our DFT code, with the learned potential PET-MAD choosing the steps, 2 runs (140 atoms): 816 to 3,257 s each on 16 vCPUs (AMD EPYC).", "rev-vdW-DF2 relaxation of a slab in our DFT code (125 atoms): 209 s on 16 vCPUs (Intel Xeon).", "a run of our DFT code that needed more memory, 2 runs (125 to 140 atoms): 384 to 912 s each on 16 vCPUs (Intel Xeon).", "rev-vdW-DF2 single point on a slab in our DFT code, with a search for lower electronic states, 2 runs (125 to 140 atoms): 370 to 1,073 s each on 32 vCPUs (AMD EPYC, Intel Xeon).", "r²SCAN+rVV10 single point on a slab in our DFT code, with a search for lower electronic states, 2 runs (125 to 140 atoms): 561 to 1,467 s each on 16 vCPUs (Intel Xeon).", "optB88-vdW single point on a slab in our DFT code, with a search for lower electronic states, 2 runs (125 to 140 atoms): 151 to 366 s each on 16 vCPUs (AMD EPYC, Intel Xeon).", "RPBE single point on a slab in our DFT code, with a search for lower electronic states, 2 runs (125 to 140 atoms): 158 to 285 s each on 16 vCPUs (AMD EPYC, Intel Xeon).", "rev-vdW-DF2 single point on a slab in our DFT code, with a search for lower electronic states (125 atoms): 210 s on 16 vCPUs (Intel Xeon).", "searches for saddles and their ends with a learned potential, and not DFT (140 atoms): 31 s on one shared H100.", "rev-vdW-DF2 force constants of an adsorbate by finite differences in our DFT code, 3 runs (140 atoms): 1,632 to 2,693 s each on 16 vCPUs (AMD EPYC, Intel Xeon)."]}